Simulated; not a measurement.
{"formula": "Ca4Ag3Al", "space_group": "Pmm2", "property": "relaxed structure and formation energy", "method": {"name": "r²SCAN", "program": "dft", "known_error": "On alloys and other crystals with few anions or none in our tests, it missed measured formation enthalpies by 0.05 eV per atom and volumes by 1.5% on average. Its competing phases and elements may have used one too. Put on one zero, their energies agreed within 0.13 meV per atom in nine of ten, but about one magnetic run in fifty ended in another state."}, "notes": ["A learned potential took the relaxation's first steps, and DFT finished it. No distortion of lower symmetry was looked for, except any that an order of spins or orbitals brings, so the crystal may be unstable against one.", "The hull is built from a list of measured and predicted phases of these elements, in the same method. Most of those were relaxed by a learned potential and then loosely by DFT, which in a few left the potential's cell as it was.", "In our tests the cohesive energies of 22 transition metals missed by 0.4 eV per atom on average, and a compound carries its elements' errors in proportion.", "The states at the Fermi level are averaged over about 0.1 eV.", "A label such as Ca1 counts that element's sites, in the structure's order.", "The formation energy is relative to fcc Ca, fcc Ag and fcc Al.", "Our list of phases has no other structure of this formula, so none was compared."], "structure": {"cell": {"a": 4.081, "b": 4.641, "c": 11.438}, "sites": [["Ca", "1a", 0, 0, 0], ["Ca", "1b", 0, 0.5, 0.2947], ["Ca", "1c", 0.5, 0, 0.5046], ["Ca", "1d", 0.5, 0.5, 0.7883], ["Ag", "1a", 0, 0, 0.7176], ["Ag", "1b", 0, 0.5, 0.5742], ["Ag", "1c", 0.5, 0, 0.2077], ["Al", "1d", 0.5, 0.5, 0.0815]], "relaxed_in": "r²SCAN", "before_relaxation": {"source": "a calculated one from the Alexandria database", "space_group": "Pmm2", "cell": {"a": 4.045, "b": 4.646, "c": 11.612}, "sites": [["Ca", "1a", 0, 0, 0], ["Ca", "1b", 0, 0.5, 0.2953], ["Ca", "1c", 0.5, 0, 0.5041], ["Ca", "1d", 0.5, 0.5, 0.7916], ["Ag", "1a", 0, 0, 0.7213], ["Ag", "1b", 0, 0.5, 0.573], ["Ag", "1c", 0.5, 0, 0.2116], ["Al", "1d", 0.5, 0.5, 0.0795]]}}, "values": {"formation_energy_eV_per_atom": -0.274, "energy_above_hull_meV_per_atom": 32, "cohesive_energy_eV_per_atom": 2.84, "band_gap_eV": 0.0, "states_at_fermi_level_per_eV_per_atom": 0.65, "unenhanced_sommerfeld_coefficient_mJ_per_K2_per_mol_of_atoms": 1.54, "density_g_per_cm3": 3.92, "volume_Å3_per_atom": 27.08, "magnetic_order": "none", "dimensions_of_bonding": 3, "is_polar": true, "nearest_neighbours_Å": {"Ag–Al": 2.73, "Ag–Ag": 2.84, "Ca–Ag": 3.13, "Ca–Al": 3.18}, "neighbours": {"Ca1": "3 Ag (2 at 3.13 and 1 at 3.23 Å), 4 Al at 3.23 Å and 4 Ca at 3.93 Å", "Ca2": "2 Al at 3.18 Å, 5 Ag (1 at 3.20 and 4 at 3.25 Å) and 4 Ca at 3.91 Å", "Ca3": "7 Ag (2 at 3.18, 4 at 3.19 and 1 at 3.40 Å) and 8 Ca (4 at 3.91, 2 at 3.99 and 2 at 4.08 Å)", "Ca4": "6 Ag at 3.19 Å, 1 Al at 3.35 Å and 8 Ca (4 at 3.93, 2 at 3.99 and 2 at 4.08 Å)", "Ag1 and Ag2": "2 Ag at 2.84 Å (109° apart) and 7 Ca at 3.18 to 3.23 Å", "Ag3": "2 Al at 2.73 Å (116° apart) and 7 Ca (2 at 3.13, 4 at 3.25 and 1 at 3.40 Å)", "Al": "2 Ag at 2.73 Å (116° apart) and 7 Ca (2 at 3.18, 4 at 3.23 and 1 at 3.35 Å)"}, "lowest_mixture_of_other_formulas": [{"formula": "CaAg", "space_group": "Cmcm", "share_of_atoms": 0.417, "formation_energy_eV_per_atom": -0.306, "structure_is_from": "the Materials Project"}, {"formula": "Ca5Ag3", "space_group": "I4/mcm", "share_of_atoms": 0.333, "formation_energy_eV_per_atom": -0.257, "structure_is_from": "the Materials Project"}, {"formula": "Ca2AgAl3", "space_group": "P6_3/mmc", "share_of_atoms": 0.25, "formation_energy_eV_per_atom": -0.367, "structure_is_from": "Alexandria"}], "energy_above_that_mixture_meV_per_atom": 32}, "notes_on_the_results": {"notes": ["The relaxed crystal is itself among the listed phases, one from Alexandria.", "No lower state came from starting with parallel or opposed spins."]}, "run_times": {"relaxation_and_ground_state": ["The learned potential PET-MAD, first guess at the structure, which DFT may not use (8 atoms): 12 s on 4 vCPUs (AMD EPYC).", "r²SCAN single point, 11 runs (8 atoms): from 13 s (168 k-points, light settings) to 54 s (168 k-points, spin-polarised, light settings) on 4 vCPUs (AMD EPYC), summing to 7.0 min.", "r²SCAN relaxation, 2 runs (8 atoms, 5 steps): 14 s (168 k-points) and 22 s (432 k-points) on 16 vCPUs.", "r²SCAN single point with band energies (8 atoms, 210 k-points, bands at 186 k-points): 13 s on 16 vCPUs (AMD EPYC).", "Together these used 42 vCPU-minutes."]}}